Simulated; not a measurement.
{"material": "amorphous Si₀.₇Mg₀.₃O₁.₀₃N₀.₄₄ on monolayer MoS₂", "family": "amorphous insulators on monolayer channels", "design": {"channel": "MoS2", "host": "Si", "guest": "Mg", "share": 0.3, "nitrogen": 0.3}, "what": "one periodic stack of amorphous Si₀.₇Mg₀.₃O₁.₀₃N₀.₄₄ and monolayer MoS₂, with two interfaces", "formula": "Mg17Mo12H8N26O60S24Si39", "method": "A stack is periodic, with one perfect trigonal prismatic sheet of 12 formula units between the two faces of a film of the insulator. The film was melted and quenched alone by the learned potential PET-MAD, with every mass set to 25 u, and four hydrogens on each face, which extra anions balance (two H₂O in an oxide). Restraints kept it within 21 Å, the anions apart, and each hydrogen on an anion near its face. That potential, with D3's dispersion, laid the sheet on the film and set the stack's height. Then r²SCAN+rVV10 relaxed its atoms for up to about eight steps at Γ, and r²SCAN at one other k-point lined up the sheet and the film's middle by the potentials at their atoms. The insulator's edges are medians over 6 cells of the glass alone, which PET-MAD quenched and r²SCAN relaxed. They are from PBE0 with 1/ε∞ of exact exchange, in one snapshot of PET-MAD's zero-point and 300 K vibrations. The sheet is cut from the 2H crystal, as r²SCAN+rVV10 relaxes that. Its edges are the free sheet's in HSE06, each moved as spin–orbit coupling moves r²SCAN's. The code is our DFT code, but for the crystal, the spin–orbit shifts and the glass's ε∞, which are VASP's.", "check_against_measurements": {"summary": "This method failed its check, against 20 barriers for holes by photoemission on MoS₂ and WS₂ of one or more layers. A change of insulator was 1.31 eV off (root mean square), where 0.5 was allowed and predicting no change gives 1.28. The values were 1.0 eV off, and the worst, one each of TiO₂ and ZnO, 2.5 eV. Three changes of channel on silica were 0.95 eV off, against 0.57. Six conduction edges by internal photoemission were from 0.4 eV too low to 1.4 eV too high. These figures are from before hydrogen was tethered to the anions in the melt. The channel's gap, which the barrier for electrons subtracts, is unchecked, as are the density, the permittivity and the bonds.", "properties": {}}, "caveats": ["The barriers rest on the dipoles of the film's faces, which the potential and the assumed amount of hydrogen set, and the standard errors leave that out. The potential feels no long-range field, and nothing keeps a film unpolarised. So a stack's barriers are for the film's middle, between faces whose own can differ by 2 eV. An insulator that is grown on a sheet may meet it quite differently, and its screening of the sheet's gap isn't included.", "A stack has a gap if r²SCAN gives it over 0.3 eV at its one k-point. The others are averaged in, and the mean is unsound if they are the majority.", "By our own rule, a cell is partly crystallised if its cations' strongest Bragg peak is over half a perfect crystal's. Glassy ones have 0.15 to 0.4 of it, and some lie between.", "The hybrid's gaps of these glasses can miss those of real films by about 2 eV either way. Silica's is 9.9 eV against a measured 8.9 (Afanas'ev and Stesmans, 2000).", "The quick quench leaves defects in some films, such as molecules of water, or silicon with under four anions."], "against_photoemission": "This very pair wasn't compared. In the check's SiO₂ on monolayer MoS₂, the insulator's conduction edge over the channel's valence edge is 1.41 eV above one group's measured value. In the check's SiO₂ on multilayer MoS₂, the insulator's conduction edge over the channel's valence edge is 0.97 eV above one group's measured value. Nitrogen moves the valence edge, and this design may miss by another amount.", "this_stack": {"electron_barrier_ev": 2.381, "hole_barrier_ev": 1.779, "r2scan_gap_at_one_k_point_ev": 1.754}, "mean_of_all_stacks": {"electron_barrier_ev": 2.548, "hole_barrier_ev": 1.61, "percent_with_a_gap": 68.75}, "partly_crystallised": false, "strongest_bragg_peak_of_the_cations": 0.238, "closest_pair_across_without_hydrogen": {"atoms": "S–O", "angstrom": 2.82}, "hydrogens_on_no_anion": 0, "quench_ps": 14.4, "structure_from_learned_potential": {"lattice_angstrom": [[11.0, 0.0, 0.0], [-5.5, 9.526, 0.0], [0.0, 0.0, 26.742]], "sites_fractional": [["Mo", 0.1943, 0.6794, 0.0526], ["S", 0.8614, 0.3464, 0.994], ["S", 0.8616, 0.3473, 0.1101], ["Mo", 0.3624, 0.0126, 0.0525], ["S", 0.028, 0.68, 0.9946], ["S", 0.0276, 0.6789, 0.1108], ["Mo", 0.195, 0.1813, 0.0535], ["S", 0.8607, 0.8462, 0.995], ["S", 0.8604, 0.8456, 0.1113], ["Mo", 0.3615, 0.5124, 0.0529], ["S", 0.0272, 0.1783, 0.9952], ["S", 0.0263, 0.18, 0.1113], ["Mo", 0.5276, 0.8458, 0.0528], ["S", 0.1949, 0.5125, 0.9944], ["S", 0.194, 0.5133, 0.1107], ["Mo", 0.5285, 0.3468, 0.0529], ["S", 0.1938, 0.0151, 0.9963], ["S", 0.1958, 0.0127, 0.1107], ["Mo", 0.6945, 0.6793, 0.053], ["S", 0.3616, 0.346, 0.9953], ["S", 0.3623, 0.347, 0.1116], ["Mo", 0.8597, 0.0119, 0.0532], ["S", 0.528, 0.679, 0.9948], ["S", 0.528, 0.6799, 0.1111], ["Mo", 0.6951, 0.1793, 0.0521], ["S", 0.3614, 0.8454, 0.9945], ["S", 0.3608, 0.8457, 0.1107], ["Mo", 0.8612, 0.5132, 0.0523], ["S", 0.5277, 0.18, 0.9942], ["S", 0.5299, 0.1799, 0.1098], ["Mo", 0.0266, 0.8452, 0.0531], ["S", 0.6941, 0.5132, 0.9946], ["S", 0.6953, 0.5133, 0.1109], ["Mo", 0.0275, 0.3463, 0.0524], ["S", 0.6944, 0.0118, 0.9946], ["S", 0.693, 0.0128, 0.1108], ["Mg", 0.9865, 0.7556, 0.7515], ["N", 0.7501, 0.2375, 0.225], ["N", 0.4292, 0.6896, 0.5397], ["O", 0.6306, 0.1443, 0.4824], ["O", 0.4274, 0.7058, 0.3046], ["Mg", 0.6518, 0.029, 0.7531], ["O", 0.6253, 0.9495, 0.6062], ["N", 0.2029, 0.9446, 0.5105], ["Si", 0.169, 0.6952, 0.824], ["O", 0.2996, 0.7322, 0.6512], ["Mg", 0.8406, 0.5553, 0.5394], ["Si", 0.1441, 0.5238, 0.3082], ["O", 0.1258, 0.5766, 0.7745], ["O", 0.624, 0.3276, 0.7662], ["Si", 0.1073, 0.0636, 0.2763], ["O", 0.0036, 0.361, 0.3167], ["N", 0.1488, 0.8264, 0.7994], ["Si", 0.7177, 0.694, 0.7155], ["O", 0.9187, 0.451, 0.5085], ["O", 0.768, 0.6791, 0.2893], ["O", 0.9005, 0.31, 0.7879], ["O", 0.4941, 0.5016, 0.5032], ["N", 0.0776, 0.5138, 0.6412], ["O", 0.3003, 0.2023, 0.5603], ["Si", 0.11, 0.3002, 0.339], ["O", 0.7101, 0.0787, 0.3746], ["Si", 0.2492, 0.2879, 0.5942], ["Si", 0.6118, 0.2374, 0.2507], ["N", 0.7896, 0.237, 0.6066], ["O", 0.1844, 0.8409, 0.4157], ["O", 0.4429, 0.9006, 0.3617], ["O", 0.224, 0.2878, 0.9052], ["O", 0.6631, 0.4039, 0.2638], ["N", 0.0357, 0.1955, 0.3881], ["Si", 0.4921, 0.5814, 0.5551], ["O", 0.5998, 0.0736, 0.6874], ["N", 0.0547, 0.9384, 0.6041], ["O", 0.729, 0.555, 0.697], ["Mg", 0.8187, 0.9112, 0.8141], ["O", 0.8586, 0.0209, 0.5637], ["N", 0.178, 0.6713, 0.3429], ["Si", 0.554, 0.2111, 0.4503], ["Si", 0.1295, 0.6927, 0.6416], ["N", 0.0716, 0.767, 0.6819], ["O", 0.5047, 0.5003, 0.3029], ["Si", 0.1648, 0.9504, 0.8421], ["Si", 0.426, 0.571, 0.3327], ["O", 0.8802, 0.5365, 0.7673], ["Mg", 0.7215, 0.0513, 0.4509], ["O", 0.5528, 0.6321, 0.7112], ["O", 0.4445, 0.4581, 0.7916], ["Si", 0.3447, 0.7906, 0.3201], ["Si", 0.7449, 0.4341, 0.7312], ["N", 0.4463, 0.1481, 0.2232], ["O", 0.8061, 0.7547, 0.7662], ["Si", 0.5477, 0.389, 0.4985], ["Si", 0.5621, 0.0663, 0.3568], ["Si", 0.3821, 0.1861, 0.6693], ["Si", 0.8689, 0.7988, 0.3279], ["Mg", 0.8315, 0.8248, 0.592], ["O", 0.2949, 0.0134, 0.6606], ["O", 0.1205, 0.2111, 0.2915], ["Si", 0.7706, 0.5255, 0.4137], ["O", 0.0929, 0.2554, 0.5774], ["N", 0.1286, 0.5387, 0.2472], ["O", 0.4472, 0.928, 0.7652], ["Mg", 0.8594, 0.0436, 0.3545], ["Si", 0.4527, 0.8038, 0.7982], ["N", 0.8462, 0.0484, 0.7498], ["Si", 0.2357, 0.8365, 0.4724], ["Mg", 0.2589, 0.5934, 0.5906], ["Mg", 0.9451, 0.3711, 0.2388], ["O", 0.2006, 0.8926, 0.8938], ["O", 0.349, 0.4621, 0.5885], ["Si", 0.9003, 0.4153, 0.6357], ["Mg", 0.0926, 0.1641, 0.859], ["Mg", 0.3145, 0.9966, 0.7591], ["O", 0.0957, 0.0366, 0.2169], ["O", 0.6331, 0.6355, 0.5883], ["O", 0.3271, 0.8732, 0.2724], ["N", 0.9055, 0.1837, 0.488], ["Si", 0.4177, 0.5373, 0.7481], ["Si", 0.9665, 0.474, 0.7985], ["O", 0.1406, 0.7465, 0.5826], ["O", 0.9824, 0.7661, 0.3511], ["N", 0.0243, 0.5592, 0.8537], ["N", 0.3326, 0.7432, 0.8458], ["Si", 0.049, 0.2481, 0.4483], ["O", 0.6396, 0.4058, 0.5473], ["O", 0.6163, 0.8675, 0.8081], ["Si", 0.9032, 0.9957, 0.6998], ["O", 0.2776, 0.2489, 0.6499], ["N", 0.4199, 0.2213, 0.4787], ["Mg", 0.4679, 0.9139, 0.6479], ["Si", 0.7838, 0.0722, 0.6099], ["O", 0.1073, 0.2444, 0.7879], ["O", 0.3004, 0.0967, 0.8218], ["Si", 0.9402, 0.1819, 0.7911], ["Si", 0.0286, 0.5175, 0.4637], ["Mg", 0.4462, 0.2862, 0.7944], ["O", 0.5118, 0.1414, 0.3969], ["N", 0.6592, 0.3934, 0.4508], ["Si", 0.6582, 0.7331, 0.4144], ["N", 0.801, 0.3552, 0.6894], ["N", 0.122, 0.1606, 0.4876], ["Mg", 0.1954, 0.2316, 0.7264], ["N", 0.0622, 0.0101, 0.707], ["O", 0.849, 0.5139, 0.6085], ["Si", 0.4826, 0.788, 0.4898], ["Si", 0.6635, 0.2206, 0.6579], ["O", 0.025, 0.9626, 0.8459], ["O", 0.7923, 0.8285, 0.6758], ["O", 0.3854, 0.6663, 0.7607], ["Si", 0.1121, 0.9326, 0.6621], ["O", 0.4003, 0.8695, 0.4744], ["Si", 0.9951, 0.144, 0.5317], ["N", 0.5365, 0.1264, 0.3023], ["Si", 0.0746, 0.7096, 0.3806], ["O", 0.1008, 0.4223, 0.4481], ["Mg", 0.2121, 0.5696, 0.7096], ["O", 0.892, 0.1086, 0.8454], ["O", 0.9514, 0.9562, 0.3033], ["N", 0.9494, 0.5674, 0.4157], ["Mg", 0.6526, 0.4706, 0.6202], ["O", 0.7456, 0.6561, 0.4321], ["O", 0.5141, 0.6258, 0.3851], ["O", 0.7752, 0.8363, 0.3688], ["O", 0.9215, 0.7531, 0.5365], ["O", 0.7143, 0.4913, 0.3561], ["O", 0.8893, 0.0873, 0.6543], ["O", 0.2335, 0.0412, 0.2955], ["O", 0.3586, 0.1908, 0.7293], ["N", 0.6247, 0.8307, 0.4552], ["O", 0.1536, 0.6684, 0.4856], ["N", 0.2513, 0.4636, 0.3371], ["N", 0.5414, 0.2657, 0.6444], ["Si", 0.0805, 0.8489, 0.559], ["O", 0.282, 0.4402, 0.7132], ["Si", 0.257, 0.1259, 0.5051], ["Si", 0.3733, 0.0404, 0.2727], ["Mg", 0.7827, 0.2633, 0.5279], ["Si", 0.6582, 0.5123, 0.3025], ["H", 0.7234, 0.1548, 0.2019], ["H", 0.0426, 0.0624, 0.1951], ["H", 0.1868, 0.6279, 0.2277], ["H", 0.4074, 0.1632, 0.1914], ["H", 0.3574, 0.8003, 0.8777], ["H", 0.2073, 0.9404, 0.9248], ["H", 0.9747, 0.5613, 0.885], ["H", 0.2904, 0.3806, 0.894]]}, "structure_after_r2scan": {"lattice_angstrom": [[11.0, 0.0, 0.0], [-5.5, 9.526, 0.0], [0.0, 0.0, 26.742]], "sites_fractional": [["Mo", 0.2361, 0.6987, 0.0534], ["S", 0.9034, 0.3661, 0.995], ["S", 0.9042, 0.3661, 0.1119], ["Mo", 0.4038, 0.0325, 0.0534], ["S", 0.0688, 0.6985, 0.9954], ["S", 0.0698, 0.6987, 0.1122], ["Mo", 0.2364, 0.2006, 0.054], ["S", 0.9029, 0.8658, 0.9953], ["S", 0.902, 0.8644, 0.1123], ["Mo", 0.4029, 0.5322, 0.0535], ["S", 0.0688, 0.1978, 0.9956], ["S", 0.0691, 0.1996, 0.1124], ["Mo", 0.5691, 0.8655, 0.0535], ["S", 0.2362, 0.5318, 0.9946], ["S", 0.2365, 0.5325, 0.1117], ["Mo", 0.5694, 0.3658, 0.0537], ["S", 0.2363, 0.0346, 0.9966], ["S", 0.2371, 0.0324, 0.1117], ["Mo", 0.7359, 0.6988, 0.0537], ["S", 0.4023, 0.3652, 0.9952], ["S", 0.4035, 0.3666, 0.1124], ["Mo", 0.9025, 0.0318, 0.0542], ["S", 0.5696, 0.699, 0.9951], ["S", 0.5691, 0.6989, 0.1119], ["Mo", 0.7371, 0.1993, 0.0534], ["S", 0.4027, 0.8654, 0.9949], ["S", 0.4025, 0.8655, 0.112], ["Mo", 0.903, 0.5323, 0.0538], ["S", 0.5702, 0.1995, 0.9949], ["S", 0.5709, 0.1994, 0.1113], ["Mo", 0.0689, 0.8651, 0.054], ["S", 0.736, 0.5322, 0.9952], ["S", 0.736, 0.5321, 0.1122], ["Mo", 0.0699, 0.3658, 0.0533], ["S", 0.7368, 0.0321, 0.9952], ["S", 0.7353, 0.032, 0.1121], ["Mg", 0.9784, 0.7503, 0.7517], ["N", 0.7394, 0.2344, 0.2232], ["N", 0.4191, 0.6839, 0.5394], ["O", 0.6187, 0.1387, 0.4801], ["O", 0.4138, 0.6979, 0.3038], ["Mg", 0.6435, 0.0246, 0.7528], ["O", 0.6078, 0.9492, 0.6032], ["N", 0.1922, 0.9391, 0.51], ["Si", 0.1608, 0.6907, 0.8246], ["O", 0.2899, 0.7296, 0.651], ["Mg", 0.83, 0.5507, 0.5396], ["Si", 0.1346, 0.5178, 0.3081], ["O", 0.1176, 0.573, 0.7748], ["O", 0.6153, 0.3208, 0.7667], ["Si", 0.0976, 0.0601, 0.2757], ["O", 0.993, 0.3559, 0.3175], ["N", 0.1409, 0.8226, 0.8001], ["Si", 0.7091, 0.6888, 0.7163], ["O", 0.9045, 0.4447, 0.5075], ["O", 0.7575, 0.6737, 0.2883], ["O", 0.8921, 0.3057, 0.7881], ["O", 0.4831, 0.4952, 0.5028], ["N", 0.0679, 0.51, 0.6413], ["O", 0.2919, 0.1987, 0.5594], ["Si", 0.0989, 0.2945, 0.3403], ["O", 0.6994, 0.0752, 0.3731], ["Si", 0.2396, 0.282, 0.5941], ["Si", 0.6002, 0.2326, 0.2491], ["N", 0.7797, 0.2334, 0.6066], ["O", 0.1734, 0.8346, 0.4151], ["O", 0.432, 0.896, 0.3604], ["O", 0.2237, 0.2838, 0.9057], ["O", 0.6503, 0.3988, 0.2625], ["N", 0.022, 0.1881, 0.3887], ["Si", 0.482, 0.5756, 0.5547], ["O", 0.5892, 0.0683, 0.6872], ["N", 0.0457, 0.9355, 0.6033], ["O", 0.7185, 0.5487, 0.6977], ["Mg", 0.8113, 0.9068, 0.8155], ["O", 0.846, 0.0139, 0.5642], ["N", 0.1668, 0.6661, 0.3418], ["Si", 0.5411, 0.2053, 0.4484], ["Si", 0.1192, 0.6888, 0.6415], ["N", 0.0612, 0.7639, 0.6816], ["O", 0.4934, 0.4951, 0.3027], ["Si", 0.1565, 0.9471, 0.8425], ["Si", 0.4148, 0.5655, 0.3328], ["O", 0.8715, 0.5317, 0.7676], ["Mg", 0.7124, 0.048, 0.4496], ["O", 0.5444, 0.6289, 0.7122], ["O", 0.4357, 0.4541, 0.7922], ["Si", 0.3334, 0.7851, 0.3191], ["Si", 0.7361, 0.4288, 0.7318], ["N", 0.4347, 0.1413, 0.2215], ["O", 0.7983, 0.7496, 0.7668], ["Si", 0.536, 0.3819, 0.4979], ["Si", 0.5511, 0.0617, 0.3554], ["Si", 0.3729, 0.1811, 0.6693], ["Si", 0.8585, 0.7937, 0.327], ["Mg", 0.8223, 0.8194, 0.5926], ["O", 0.2863, 0.0087, 0.6595], ["O", 0.1084, 0.2056, 0.2923], ["Si", 0.7594, 0.52, 0.4127], ["O", 0.0824, 0.2479, 0.5781], ["N", 0.1181, 0.5284, 0.2468], ["O", 0.4411, 0.9252, 0.7674], ["Mg", 0.8478, 0.0389, 0.353], ["Si", 0.4458, 0.7997, 0.7997], ["N", 0.8377, 0.0435, 0.7506], ["Si", 0.2239, 0.8301, 0.4721], ["Mg", 0.2504, 0.5896, 0.5914], ["Mg", 0.9325, 0.3626, 0.2411], ["O", 0.1916, 0.8901, 0.8947], ["O", 0.339, 0.4561, 0.5879], ["Si", 0.8905, 0.411, 0.6356], ["Mg", 0.0875, 0.1633, 0.8593], ["Mg", 0.3086, 0.9931, 0.7605], ["O", 0.0891, 0.0392, 0.2161], ["O", 0.6231, 0.6289, 0.5878], ["O", 0.3166, 0.8673, 0.2711], ["N", 0.8936, 0.1782, 0.4889], ["Si", 0.4088, 0.5339, 0.7488], ["Si", 0.9585, 0.4696, 0.7987], ["O", 0.1296, 0.7417, 0.5822], ["O", 0.9717, 0.7609, 0.3505], ["N", 0.0158, 0.5538, 0.8542], ["N", 0.3242, 0.7385, 0.8471], ["Si", 0.0363, 0.2416, 0.4491], ["O", 0.6289, 0.3978, 0.5464], ["O", 0.6088, 0.8609, 0.8098], ["Si", 0.8922, 0.9907, 0.7], ["O", 0.2698, 0.2449, 0.6497], ["N", 0.4075, 0.2149, 0.4775], ["Mg", 0.4496, 0.9174, 0.6454], ["Si", 0.7686, 0.0664, 0.6092], ["O", 0.0989, 0.2404, 0.7881], ["O", 0.2924, 0.0939, 0.8226], ["Si", 0.9316, 0.1775, 0.7918], ["Si", 0.016, 0.5113, 0.4632], ["Mg", 0.4379, 0.2822, 0.7947], ["O", 0.4987, 0.1366, 0.3947], ["N", 0.6451, 0.3877, 0.4491], ["Si", 0.6488, 0.729, 0.4139], ["N", 0.7918, 0.3506, 0.6895], ["N", 0.1088, 0.1535, 0.4879], ["Mg", 0.1863, 0.2275, 0.7264], ["N", 0.0531, 0.0092, 0.7057], ["O", 0.8387, 0.5093, 0.6084], ["Si", 0.4731, 0.7835, 0.4897], ["Si", 0.6542, 0.2161, 0.6583], ["O", 0.0171, 0.9598, 0.8466], ["O", 0.7831, 0.8221, 0.6762], ["O", 0.3769, 0.6631, 0.7617], ["Si", 0.102, 0.9292, 0.6616], ["O", 0.3885, 0.8629, 0.4741], ["Si", 0.9826, 0.1375, 0.5325], ["N", 0.526, 0.12, 0.3002], ["Si", 0.0634, 0.7035, 0.38], ["O", 0.0885, 0.416, 0.448], ["Mg", 0.2052, 0.5681, 0.7095], ["O", 0.8854, 0.107, 0.8464], ["O", 0.9414, 0.9501, 0.3018], ["N", 0.9379, 0.5607, 0.4147], ["Mg", 0.6415, 0.4646, 0.6202], ["O", 0.7366, 0.6521, 0.4311], ["O", 0.5041, 0.6212, 0.3849], ["O", 0.7646, 0.8316, 0.3677], ["O", 0.9109, 0.7482, 0.5361], ["O", 0.7046, 0.4854, 0.3548], ["O", 0.8687, 0.0769, 0.6547], ["O", 0.2226, 0.035, 0.2946], ["O", 0.3491, 0.185, 0.7293], ["N", 0.6153, 0.8267, 0.4548], ["O", 0.141, 0.6621, 0.4851], ["N", 0.2403, 0.4576, 0.3381], ["N", 0.5318, 0.2602, 0.6442], ["Si", 0.0697, 0.8439, 0.5585], ["O", 0.2743, 0.4371, 0.7134], ["Si", 0.2454, 0.1202, 0.5047], ["Si", 0.3622, 0.0342, 0.2714], ["Mg", 0.7663, 0.2578, 0.5277], ["Si", 0.647, 0.5072, 0.3018], ["H", 0.7133, 0.1488, 0.2017], ["H", 0.0524, 0.082, 0.1938], ["H", 0.1738, 0.6171, 0.2268], ["H", 0.3918, 0.1598, 0.1913], ["H", 0.3472, 0.7981, 0.8784], ["H", 0.2062, 0.946, 0.9243], ["H", 0.9642, 0.5577, 0.8846], ["H", 0.2901, 0.3759, 0.8936]]}, "definitions": "The barrier for holes is the channel's valence edge less the insulator's, and that for electrons is the insulator's conduction edge less the channel's. By our own rule, the glass's valence edge passes over one filled level for every 20 anions, which in oxides usually puts it 0.2 to 0.7 eV under the highest, and with nitrogen can put it further. Its conduction edge passes over up to as many empty levels that are spread over fewer than ten atoms.", "run_times": ["r²SCAN and HSE06 on the channel in our DFT code, 2 runs (3 to 12 atoms): 8 to 30 s each on 16 vCPUs (AMD EPYC, Intel Xeon).", "melt, quench and vibrations of the glass with PET-MAD, 6 runs (124 atoms): 2,067 to 3,829 s each on 4 vCPUs (AMD EPYC).", "r²SCAN relaxation of the glass in our DFT code, 6 runs (124 atoms): 126 to 551 s each on 16 vCPUs (AMD EPYC, Intel Xeon).", "levels of the glass in our DFT code, once with HSE06 and twice with dielectric-dependent PBE0, 6 runs (124 atoms): 183 to 362 s each on 16 vCPUs (AMD EPYC, Intel Xeon).", "melt and quench of the film with PET-MAD, 16 runs (150 atoms): 918 to 3,457 s each on 4 vCPUs (AMD EPYC, Intel Xeon).", "relaxation of the sheet on the film with PET-MAD and D3, 16 runs (186 atoms): 494 to 1,458 s each on 4 vCPUs (AMD EPYC).", "r²SCAN+rVV10 relaxation of the stack in our DFT code, 16 runs (186 atoms): 57 to 361 s each on 16 vCPUs (AMD EPYC, Intel Xeon)."]}